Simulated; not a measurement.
{"formula": "EuMnO3", "space_group": "Pnma", "property": "relaxed structure and ground state", "method": {"name": "AM05", "program": "VASP 6.6.1", "in_general": "The crystal is relaxed with density functional theory in VASP, a plane-wave PAW code, using AM05, a GGA functional, with spin. DFT starts from a learned potential's guess (PET-MAD or PET-OMat) where that lies near the starting structure, and from the starting structure too where the guess goes far. A few collinear magnetic orders are tried wherever a moment survives, and the relaxation keeps the starting symmetry unless such an order lowers it. All this is at 0 K, for perfectly ordered crystals, without zero-point energy, spin–orbit coupling, a Hubbard U or long-range dispersion forces. VASP gives the energies, forces and stresses, and our own optimiser moves the atoms and the cell, with the stress corrected for the finite cutoff.", "caveats": ["The ground state's runs didn't search the filling of the open d or f shell, so a state of lower energy, perhaps with a gap, may have been missed."]}, "notes": ["Eu's 4f electrons are in the valence. Functionals often place such levels poorly, and we haven't tested AM05 on them."], "caution": "Some of these results are doubtful; see the notes after them.", "structure": {"cell": {"a": 5.374, "b": 7.564, "c": 5.346}, "sites": [["Eu", "4c", 0.0362, 0.25, 0.4928], ["Mn", "4a", 0, 0, 0], ["O", "4c", 0.4907, 0.25, 0.5654], ["O", "8d", 0.2171, 0.5348, 0.7169]], "relaxed_in": "AM05", "starting_structure": "a measured one from the Crystallography Open Database", "before_relaxation": {"space_group": "Pnma", "cell": {"a": 5.866, "b": 7.448, "c": 5.34}, "sites": [["Eu", "4c", 0.0759, 0.25, 0.4841], ["Mn", "4a", 0, 0, 0], ["O", "4c", 0.47, 0.25, 0.6], ["O", "8d", 0.1746, 0.5487, 0.7065]]}}, "values": {"volume_Å3_per_atom": 10.87, "density_g_per_cm3": 7.79, "band_gap_eV": 0.0, "magnetic_order": "ferrimagnetic", "net_spin_moment_μB_per_formula_unit": 3.21, "largest_atomic_spin_moment_μB": 6.25}, "measured": ["Measured at an unlisted temperature: a = 5.866 Å, b = 7.448 Å and c = 5.340 Å (Mori et al., Materials Letters 54, 238, 2002; COD 1531803). The relaxed volume is 6.9% smaller. In the measured cell, the relaxed fractional coordinates put every atom within 0.28 Å of its measured place. One Eu atom's 8 nearest O in the measured crystal lie at a mean of 2.46 Å, and in the relaxed one the same atoms lie at a mean of 2.51 Å. Either the calculation or the measurement may be at fault, since published coordinates are often much less sure than the cell."], "notes_on_the_results": {"notes": ["Relaxed EuMnO₃: space group Pnma, 20 atoms in the primitive cell, 10.87 Å³ per atom, 7.79 g/cm³", "Neighbours: Eu has 10 O at 2.38 to 2.99 Å [2 more O at 3.16 Å]. Mn has 6 O (2 at 1.92 and 4 at 1.93 Å) [MnO₆ octahedron]. O1 has 2 Mn at 1.92 Å (159° apart) and 4 Eu (2 at 2.38 to 2.47 and 2 at 2.96 to 2.99 Å). O2 has 2 Mn at 1.93 Å (158° apart) and 3 Eu (1 at 2.40, 1 at 2.57 and 1 at 2.65 Å). The shortest Eu–Mn distance is 3.13 Å, Eu–Eu 3.74 Å and Mn–Mn 3.78 Å.", "DFT ends in this structure both from the starting structure and from a learned potential's guess.", "Elemental O couldn't be calculated in AM05, so there is no formation energy.", "A moment of about 6 μB marks Eu as trivalent, or nearly so. The real trivalent ion has no moment in its ground state, since its orbital moment, which is left out here, cancels its spin. Functionals also tend to put its one empty majority-spin 4f level too low, which can make a gap far too narrow.", "Magnetism: ferrimagnetic, with a net moment of 3.21 μB per formula unit (μ₀M = 0.688 T). Spins are opposed in all of the Eu–Mn pairs at 3.13 Å and in all at 3.25 Å. The pairs of Mn spins that O bridges at over 140° are Mn–O–Mn at 3.79 Å (158 to 159°). The moments within atomic spheres, whose radii are about 0.4 of each atom's shortest bond and so grow with it, are Eu 6.25, Mn −2.60, O1 −0.09, O2 −0.09 μB.", "This is the lowest state found from 39 collinear starts (three more did not converge). On the structure relaxed from parallel spins, rougher runs with fewer k-points give the states these energies in meV per Eu or Mn atom, by the share of pairs that are opposed: this order (none of Mn–Mn at 3.81 Å, none of Eu–Eu at 3.76 Å, none at 3.83 Å and all of Eu–Mn at 3.15 Å), −36; none of Mn–Mn at 3.81 Å, all of Eu–Eu at 3.76 Å, all at 3.83 Å and half of Eu–Mn at 3.15 Å, −13.9; half of Mn–Mn at 3.81 Å, none of Eu–Eu at 3.76 Å, none at 3.83 Å and 3/4 of Eu–Mn at 3.15 Å, −10.5; parallel, 0; all of Mn–Mn at 3.81 Å, none of Eu–Eu at 3.76 Å, none at 3.83 Å and half of Eu–Mn at 3.15 Å, +22. With each relaxed and with the full k-points, this state lies 41 meV per Eu or Mn atom below parallel spins. The list leaves out further states, from −10.0 up.", "Band gap (AM05): none, so it is a metal. The density of states at the Fermi level, averaged over about 0.1 eV, is 1.40 per eV per atom. Its spin polarisation is 76%, in favour of the majority spin."], "on_the_method": {"caveats": ["A moment of about 6 μB marks Eu as trivalent, or nearly so. The real trivalent ion has no moment in its ground state, since its orbital moment, which is left out here, cancels its spin. Functionals also tend to put its one empty majority-spin 4f level too low, which can make a gap far too narrow."]}}, "run_times": {"this_calculation": ["VASP, AM05 single point, 44 runs (spin-polarised): from 2.7 min (20 atoms, 72 k-points, light settings) to 50 min (40 atoms, 32 k-points, light settings) on 32 vCPUs, summing to 7.8 h.", "The learned potential PET-OMat, finite-difference Hessian to precondition DFT's relaxation, 8 runs (20 atoms): 9 to 14 s each on 4 vCPUs, summing to 92 s.", "VASP, AM05 relaxation, 8 runs (20 atoms, spin-polarised): from 7.0 min (36 k-points, 3 steps) to 54 min (96 k-points, 10 steps) on 32 vCPUs, summing to 3.1 h.", "VASP, AM05 single point, with its SCF unconverged, 6 runs (20 atoms, 72 k-points, spin-polarised, light settings): 45 min to 2.3 h each on 32 vCPUs, summing to 7.2 h.", "VASP, check of an input that wasn't run, unfinished, 3 runs: 2 to 3 s each on 32 vCPUs, summing to 7 s.", "VASP, AM05 single point with band energies (20 atoms, 216 k-points, bands at 126 k-points, spin-polarised): 22 min on 32 vCPUs (Intel Xeon).", "Together these used 591 vCPU-hours."]}}